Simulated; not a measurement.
{"fragment": "SiH3SiHSiH3", "formula": "Si3H7", "covered_by": "Br*, 12 in the cell, or 7.9 a nm²", "face": "TaSi₂(10-12)", "about": "Part of a network of reactions for the thermal atomic layer deposition of TaSi2 on itself. The slab was cut from the crystal at rev-vdW-DF2's lattice (a = 4.800, c = 6.586 Å), and is 7.6 Å thick, with its lowest 52% of atoms held and Si outermost. In rev-vdW-DF2 it had the lowest surface energy of 24 endings of 6 low-index faces that aren't polar, each in its smallest cell, at chemical potentials midway between those of the film's equilibria with its two neighbouring solids. In rev-vdW-DF2's tests of this slab with Cl, CO and an adatom, a finer k-mesh than the energies' moved an energy of adsorption by up to 0.009 eV (0.6%), a wider cell (where the site was the same) by 0.01 eV (0.7%), and more held layers by 0.06 eV (3.8%), where the percentages are of those energies' mean size.", "method": "Plane-wave PAW DFT in our DFT code. rev-vdW-DF2 made the structures and vibrations, from starts that learned potentials proposed, and r²SCAN+rVV10, optB88-vdW and RPBE are single points on those structures. optB88-vdW is close kin to rev-vdW-DF2, so their agreement shows little. RPBE has no dispersion, so it binds large fragments too weakly, to the slab and to each other. A star marks what is adsorbed. Energies are electronic, with no zero-point energy unless they say so. PET-MAD ran with D3 dispersion. The slab is Ta27Si60, with its lowest 45 atoms held, in a cell of 1.53 nm² by 27.5 Å, with a dipole correction. Its k-mesh is 2×2 shifted for structures and 3×3 shifted for energies, which are extrapolated from a Gaussian smearing of 0.2 eV. Each energy had a search for lower electronic states. rev-vdW-DF2's also tested for a magnet, and the other methods have spin only where it found one. In a bond or a structure the slab's atoms are marked (s) and the layer's (l), and z is from the slab's highest atom under the layer alone. Atoms count as bonded within 1.22 times the sum of their covalent radii plus 0.1 Å, and hollows of different stacking aren't told apart. Wavenumbers are with the slab held still, so by the reduced mass the stretch of a bond to one of its atoms is too low, by up to about half where that atom is much the lighter. The layer is held still too, so the stretch of a heavy atom's bond to one of its light atoms can be several times too low. The layer's copies are spectators, and whatever the equation names is added to them. Every structure has that same count, which stay whole on the slab but are arranged anew, and its energy is taken against the layer alone, as its own search arranged it, which needn't be the lowest way. What is added can squeeze the spectators into the rest of a small cell, which can cost more than on a wide face at this coverage. Only a metal atom that is added, bare or in a complex, may bond to spectators, and not if one of its ligands is their like. Any other bond to one counts as another species, and so as another step. Whether such a layer would form, or last at a process's temperature, isn't tested here.", "the_layer_alone_in_rev-vdW-DF2": {"copies_by_their_bonds": {"Br to 1 Si and 1 Ta": 6, "Br to 1 Si": 5, "Br to 1 Ta": 1}, "it_rebuilds_the_face": "It moves atoms of the slab by up to about 1.4 Å."}, "known_errors": ["Against 9 binding energies of H, O and small molecules on Ru, Rh and Ir, derived from measurements, the mean absolute error was 0.33 eV (29% of the mean size) in rev-vdW-DF2, 0.49 (43%) in r²SCAN+rVV10, 0.33 (29%) in optB88-vdW and 0.29 (25%) in RPBE. In rev-vdW-DF2, all of them were too strong. RPBE's error is mostly that of NH₃ and two alkanes, which it binds too weakly or not at all. In rev-vdW-DF2, 7 differences between them of over 0.2 eV (0.61 on average) were 25% off, and 100% had the right sign. So rev-vdW-DF2 missed our pass mark (0.2 eV and 25%, with differences under 50% off and 85% right in sign). Trends between faces are barely tested. No measured case had a halogen, a precursor or a large ligand, or was on Mo or a compound.", "That check is of clean faces. Among spectators only two values were checked, water's binding among O on Ru and CO's barrier to burning among O on Rh (with 0.44 of a layer, against the measured 0.5), and the mean absolute error was 0.18 eV (20% of the mean size) in rev-vdW-DF2, 0.33 (37%) in r²SCAN+rVV10, 0.18 (21%) in optB88-vdW and 0.27 (30%) in RPBE. These are too few for a pass.", "A lower arrangement may exist. A fragment that is no step's reactant has seldom had such a start.", "Of 161 random states and tops on covered faces, a search twice as long from another seed found one lower by over 0.1 eV for 29 (18%), by 1.12 eV at most, and only a higher one for 25. It found one for 1 of the 2 that had none.", "In 14 random cases with no spin in the narrower cells, VASP's r²SCAN+rVV10 gave the saddles' heights over their two ends within 0.008 eV of this program's on average (1.0% of their mean size), and 0.04 eV at worst."], "search": "The learned potential PET-MAD relaxed 118 starts, and then 64 changes to the lowest. Some were set aside, as it bonded to a spectator (31 starts); a spectator rose out of contact with the slab (23 starts); one of the slab's atoms left its site (7 starts); it broke up (6 starts); two spectators came within bonding distance (1 start). Another learned potential relaxed the lowest again. DFT relaxed 3 of the proposed structures.", "reaction": "3 SiH4(g) → SiH3SiHSiH3* + 2.5 H2(g)", "its_energy_eV": {"covered": {"rev-vdW-DF2": 0.54, "r²SCAN+rVV10": 0.63, "optB88-vdW": 0.51, "RPBE": 1.99, "range": "1.48 eV, 161% of their mean size (0.12 eV without RPBE)", "signs": "agree"}, "clean": {"rev-vdW-DF2": -1.43, "r²SCAN+rVV10": -1.47, "optB88-vdW": -1.21, "RPBE": -0.2}}, "rise_from_the_clean_face_eV": {"rev-vdW-DF2": 1.97, "r²SCAN+rVV10": 2.1, "optB88-vdW": 1.71, "RPBE": 2.19, "range": "0.48 eV, 24% of their mean size (0.39 eV without RPBE)", "signs": "agree"}, "in_rev-vdW-DF2": {"bonded": "Si to 1 Si", "bonded_on_the_clean_face": "Si to 1 Si and 2 Ta; H to 1 Ta; Si to 1 Si and 1 Ta", "bonds_to_the_slab_Å": {"Si5–Si(s)": [2.44]}, "own_bonds_Å": {"Si1–H2": 1.5, "Si1–H3": 1.49, "Si1–H4": 1.49, "Si1–Si5": 2.35, "Si5–H6": 1.5, "Si5–Si7": 2.35, "Si7–H8": 1.5, "Si7–H9": 1.49, "Si7–H10": 1.49}, "bader_charge_e": 0.12, "bader_charges_e": {"Si1": 1.97, "Si5": 0.67, "Si7": 1.97}, "work_function_eV": {"the_layer_alone": 5.26, "with_it": 5.31}, "wavenumbers_cm-1": "77 81 87 108 113 120 153 194 252 404 415 478 484 499 536 682 738 831 849 906 908 911 916 2089 2122 2125 2147 2161 2175 2195", "to_the_nearest_spectators_Å": ["H4–Br(l) 2.87", "H10–Br(l) 2.94", "H6–Br(l) 3.10"], "structure_Å": "Si1 0.00 0.00 3.45; H2 -0.65 -1.08 4.26; H3 0.76 0.91 4.36; H4 0.96 -0.65 2.51; Si5 -1.75 1.17 2.39; H6 -2.91 0.23 2.58; Si7 -2.25 2.87 3.94; H8 -2.47 2.12 5.22; H9 -1.11 3.82 4.14; H10 -3.48 3.64 3.63; Si(s) -1.73 1.45 -0.03; Br(l) 1.32 -2.60 0.43; Br(l) -5.44 5.18 2.07; Br(l) -5.05 -1.98 2.15"}, "doubts": ["Some of these results are doubtful; see the notes after them."], "notes_on_the_results": {"doubts": ["SiH3SiHSiH3*, with the layer, moves an atom of the slab by about 1.18 Å, so it doesn't simply lie on the face as that was cut.", "In rev-vdW-DF2 1 of 3 starts of SiH3SiHSiH3* didn't stay as they were. The lowest of those moved an atom of the surface by 2.0 Å, 0.52 eV below the given state, which may be short-lived.", "In rev-vdW-DF2 1 of 5 starts of SiH3SiHSiH3* on the clean face didn't stay as they were. The lowest of those became SiH3SiH* + SiH3*, 0.28 eV below the given state, which may be short-lived."]}, "run_times": ["a search for a fragment's layers with the learned potential PET-MAD (109 atoms): 3,110 s on 16 vCPUs (AMD EPYC).", "anneals by molecular dynamics, and relaxations with a learned potential, and not DFT (99 atoms): 97 s on one shared H100.", "relaxations with a learned potential, and not DFT, 2 runs (99 to 109 atoms): 2 s each on one shared H100.", "rev-vdW-DF2 relaxation of a slab in our DFT code, 8 runs (99 to 109 atoms): 123 to 577 s each on 16 vCPUs (AMD EPYC, Intel Xeon).", "rev-vdW-DF2 single point on a slab in our DFT code, with a search for lower electronic states, 4 runs (99 to 109 atoms): 35 to 579 s each on 16 vCPUs (AMD EPYC, Intel Xeon).", "a search for a fragment's poses with the learned potential PET-MAD (97 atoms): 691 s on 16 vCPUs (AMD EPYC).", "a search for a fragment's poses among spectators with the learned potential PET-MAD (109 atoms): 669 s on 16 vCPUs (AMD EPYC).", "r²SCAN+rVV10 single point on a slab in our DFT code, with a search for lower electronic states, 2 runs (99 to 109 atoms): 172 to 790 s each on 16 vCPUs (AMD EPYC, Intel Xeon).", "optB88-vdW single point on a slab in our DFT code, with a search for lower electronic states, 2 runs (99 to 109 atoms): 118 to 145 s each on 16 vCPUs (Intel Xeon).", "RPBE single point on a slab in our DFT code, with a search for lower electronic states, 2 runs (99 to 109 atoms): 66 to 78 s each on 16 vCPUs (AMD EPYC, Intel Xeon).", "rev-vdW-DF2 force constants of an adsorbate by finite differences in our DFT code, 2 runs (109 atoms): 458 to 669 s each on 16 vCPUs (AMD EPYC)."]}